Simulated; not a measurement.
{"formula": "Ba2Ca3Sn4", "space_group": "P2_1/c", "property": "orbital make-up of the electronic states", "method": {"name": "r²SCAN, with Löwdin's projections of the states", "program": "our DFT code", "known_error": "In our tests on 61 crystals, our DFT code and VASP agreed within 0.05 eV on a centre and 1 point on a share nine times in ten, but another choice of orbitals often changes a share by 10 to 60% of itself, and typically moves a centre by 0.1 eV, or by 0.3 for an early metal's d and 0.7 for a metal's p."}, "notes": ["Our DFT code projects the states on free atoms' orbitals, made orthogonal by Löwdin's method, and our own script averages over energy, so counts and shares are approximate.", "A shell's centre is the mean energy of the middle 80% of its filled states, over all its element's atoms, and its marks are the means around their 10% and 90% points. Its count includes its share of the bonds, so a formally empty shell has one too.", "Energies are from the Fermi level, and states are counted down to −17 eV. A shell may have gaps between its marks, so its centre is a mean and needn't be a level. Weight in a distant band can pull a mark far out, and the centre too.", "Densities of states are of both spins, and are converged to about 5%, except beside narrow peaks and in dips. Those at the Fermi level are averaged over about 0.1 eV, so beside a steep edge they take in its tail.", "The rest of the states lies in shells that aren't named, such as most elements' outer s, or in no orbital, as between the atoms. Most metals' empty p shells aren't projected on, so their neighbours' counts and shares take in part of that weight.", "The empty d shells of Ba and Ca are projected on for the shares, and not for the counts.", "The d shells of Ba and Ca are wide enough to take in part of the neighbours' states, so their weight at the Fermi level can be too high.", "These states are calculated without spin–orbit coupling, which would split Ba 5p and Sn 5p."], "values": {"filled_shells": {"Ba 5p": {"electrons_per_atom": 6.0, "centre_eV": -13.55, "lower_mark_eV": -13.7, "upper_mark_eV": -13.4}, "Sn 5s": {"electrons_per_atom": 1.7, "centre_eV": -6.65, "lower_mark_eV": -7.8, "upper_mark_eV": -4.7}, "Sn 5p": {"electrons_per_atom": 3.8, "centre_eV": -1.22, "lower_mark_eV": -3.4, "upper_mark_eV": -0.2}}, "states_at_the_fermi_level_per_eV_per_atom": 0.89, "mean_states_per_eV_per_atom_in_ranges_from_the_fermi_level": {"−1.5 to 0 eV": 0.87, "−0.3 to 0 eV": 1.04, "0 to 0.3 eV": 0.56, "0 to 1.5 eV": 0.35}, "shares_at_the_fermi_level_percent": {"Sn 5p": 58, "Ca 3d": 21, "Ba 5d": 16, "the rest": 4}, "states_at_the_fermi_level_per_eV_per_atom_of_its_element": {"Ba 5d": 0.66, "Ca 3d": 0.57, "Sn 5s": 0.006, "Sn 5p": 1.17}}, "structure": {"cell": {"a": 8.877, "b": 8.799, "c": 8.435, "beta": 107.73}, "sites": [["Ba", "4e", 0.3063, 0.1724, 0.4289], ["Ca", "2a", 0, 0, 0], ["Ca", "4e", 0.2501, 0.6776, 0.2511], ["Sn", "4e", 0.0028, 0.6187, 0.8802], ["Sn", "4e", 0.4218, 0.5342, 0.6245]], "relaxed_in": "r²SCAN", "starting_structure": "a calculated one from the Alexandria database"}, "ground_state": {"method": "r²SCAN", "program": "our DFT code", "energy_above_hull_meV_per_atom": 16, "magnetic_order": "none"}, "notes_on_the_results": {"notes": ["Within 1.5 eV of the Fermi level the density of states, per eV and atom and averaged over about 0.1 eV, is highest (1.07) at −0.10 eV. It stays above half of that from −2.18 to +0.18 eV, which reaches beyond those 1.5 eV. Unaveraged, it is under 0.002, as in a gap or a very light band, from about +0.59 to +0.99 eV."]}, "run_times": {"this_property": ["Our DFT code, r²SCAN single point with density of states, 2 runs (18 atoms, 100 k-points, 8×8×8 k-mesh for the density of states): 1.9 to 2.6 min each on 16 vCPUs (AMD EPYC).", "Of these, the runs added for the analysis of the shells (methods run: r²SCAN) used 31 vCPU-minutes.", "Of these, the runs added for the analysis of the Fermi level (methods run: r²SCAN) used 42 vCPU-minutes.", "A calculation may also rest on runs that weren't added for it."]}}